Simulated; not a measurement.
{"formula": "ScTaO4", "space_group": "Pnc2", "property": "point defect", "of": {"defect": "Zr on Sc's site"}, "method": {"name": "HSE06 supercell at one k-point, with the atoms held where r²SCAN left them after a search in PBEsol, and corrected for its size", "program": "VASP 6.6.1, with our DFT code for the band gap and the permittivities, and pydefect 0.10.1 for the correction"}, "notes": ["Charges from +1 to −1 were calculated, in a supercell of 96 atoms whose images lie 11.1 Å apart. There, at one mean-value k-point, away from Γ, VASP relaxed ten defect structures with PBEsol, and then, with r²SCAN, the best at each charge that the defect held. A relaxation stops, often at its first step in the second functional, once it is predicted to gain under 4 meV more in the first or 8 meV in the second, and that gain is counted. One that runs out of steps may have up to 50 meV left. The size correction (after Kumagai and Oba) uses a static permittivity of 21 to 27 by axis.", "Only the nearest neighbours are listed, so longer bonds may be left out.", "In such a compound of Ta, HSE06's gap may be too wide as well as too narrow, and the levels' depths err with it.", "The remaining notes are on the crystal's structure and ground state.", "In a wide-gap oxide of Ti, V, Nb, Ta, Mo or W, the gap in r²SCAN is typically 0 to 15% below the measured edge of absorption, by our tests."], "caution": "Some of these results are doubtful; see the notes after them.", "values": {"host_band_gap_eV": 5.24, "stable_charges": [1, 0], "further_charges_may_be_stable": true, "transition_levels": [{"charges": "+1/0", "above_valence_band_eV": 4.93, "below_conduction_band_eV": 0.31}]}, "structure": {"cell": {"a": 5.141, "b": 4.781, "c": 5.686}, "sites": [["Sc", "2a", 0, 0, 0], ["Ta", "2b", 0.5, 0, 0.354], ["O", "4c", 0.1862, 0.212, 0.2857], ["O", "4c", 0.342, 0.738, 0.5638]], "relaxed_in": "r²SCAN", "starting_structure": "a calculated one from the Alexandria database"}, "ground_state": {"method": "r²SCAN", "program": "our DFT code", "energy_above_hull_meV_per_atom": 17, "magnetic_order": "none"}, "notes_on_the_results": {"notes": ["VASP then ran HSE06 on two of the defect's structures and on the perfect cell, with the atoms held. Those are the states that were stable in r²SCAN or might become so, with any other spin that lay lowest in PBEsol but that neither of the two could hold, and the hybrid hasn't tested any other charge. The valence-band top is the perfect cell's highest level, moved by r²SCAN's step from its k-point to the true top, and the gap of 5.2 eV is HSE06's by our DFT code. These values leave out spin–orbit coupling, which narrows the ground state's gap by 0.02 eV.", "As the Fermi level rises through the gap, the defect's charge goes from +1 to 0. (+1/0) lies 4.93 eV above the valence-band top and 0.31 eV below the conduction-band bottom. No negative state was found to be stable in the gap (but no starting structure put a second electron into the first one's distortion).", "Counting from the valence-band top, the study from r²SCAN's energies, in the same gap, has (+1/0) at 4.72 eV. That study's energy at a charge of 0 isn't plain r²SCAN's, whose self-interaction tends to spread a carrier. The trapped electron's energy is taken from its orbital, as calculated in the same structure without that carrier.", "At a charge of +1, it has 6 O at 2.04 to 2.15 Å, where Sc had 6 O at 2.07 to 2.14 Å. At a charge of 0, with one unpaired electron and 69% of the atoms' spin on one Ta, it has 6 O at 2.04 to 2.16 Å, where Sc had 6 O at 2.07 to 2.14 Å.", "With self-interaction taken out, the study in r²SCAN traps an electron 0.52 eV from the conduction-band bottom, at a charge of 0. Methods can differ by half an eV or more on such a carrier, even on one structure.", "Where Zr has a partly filled d or f shell, its levels are less sure, since its structures and spins come from semilocal functionals, and a hybrid too can misplace such a shell. At a charge of −1 the extra electrons spread widely from each of the search's usual starting structures that settled in PBEsol, whose conduction band lies too low. So four distorted starting structures were relaxed again at a k-point where that band lies 0.11 eV higher. None gave a settled structure with those electrons localised in the gap. A DX centre isn't ruled out.", "The remaining notes are on the crystal's structure and ground state.", "The crystal lies 17 meV per atom above another structure of this formula, one from the Materials Project in space group P2/c."], "on_the_method": {"known_error": "Twenty donors' levels were 0.13 eV from measured ones on average, but the eight deeper than 0.1 eV were 0.3 off and the worst 1.2."}}, "run_times": {"this_property": ["Our DFT code, r²SCAN single point (12 atoms, 72 k-points): 10 s on 4 vCPUs (AMD EPYC).", "Our DFT code, HSE06 single point with band energies (12 atoms, 36 k-points, bands at 1 k-point): 24 s on 16 vCPUs (AMD EPYC).", "Our DFT code, r²SCAN single point with band energies (12 atoms, 128 k-points, bands at 4 k-points): 13 s on 4 vCPUs (AMD EPYC).", "Our DFT code, r²SCAN DFPT Γ-point phonons, permittivity and Born charges with their ground state (12 atoms, 72 k-points, further k-points of its own for the field's response): 25 s on 16 vCPUs (AMD EPYC).", "pydefect, finite-size charge corrections, 18 runs: 2 to 5 s each on 4 vCPUs, summing to 54 s.", "Its runs, timed or not, include those on the perfect crystal, and the semilocal search for the defect's structures."]}}